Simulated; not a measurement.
{"formula": "AlNbO4", "space_group": "Pbcn", "property": "phonon spectrum", "method": {"name": "harmonic phonons by finite displacements in r²SCAN", "program": "The DFT code for the forces and phonopy 4.13 for the interpolation, with our own scripts for the force constants and sums", "known_error": "In our tests of r²SCAN on insulators without moments, the highest optical frequency at Γ, without any longitudinal shift, was typically 1.3% from the measured one (91 crystals) and the entropy at 298 K 1.2% (62), with nine in ten within about 6 and 4%, but one soft polar mode was 30% too low."}, "notes": ["The force constants are from frozen waves at 8 distinct wavevectors, on a superlattice that is at least 8 Å across.", "The LO–TO splitting is from Born charges and ε∞ found by perturbation theory with r²SCAN.", "The optical frequencies at Γ are without the shift of the longitudinal modes.", "On a superlattice under 10 Å across the displacements may be off by 5% or more, since it has few of the long waves on which they rest.", "The sums over the modes are given whether or not the crystal survives to each temperature, and leave out anharmonicity and thermal expansion.", "An instability between the calculated wavevectors could be missed, as could a weak one to a uniform strain.", "The Debye temperature is that of a Debye spectrum with the same mean frequency, and can lie far from the usual one, which rests on the sound waves.", "The dispersion's lines are in the reciprocal axes of the conventional cell, and run from Γ up to the wave that doubles the primitive cell. A point with * is interpolated, which is least sure for the lowest branches, and can make a real mode imaginary. At ζ = 0 the longitudinal modes have their shift for that direction. On a superlattice under 10 Å across, a low mode with * can be off by half or more, as one was in our test of HfVGe.", "Wavevectors q are in the reciprocal axes of the conventional cell.", "The remaining notes are on the crystal's structure and ground state.", "In a wide-gap oxide of Ti, V, Nb, Ta, Mo or W, the gap in r²SCAN is typically 0 to 15% below the measured edge of absorption, by our tests."], "structure": {"cell": {"a": 4.478, "b": 11.299, "c": 4.759}, "sites": [["Al", "4c", 0, 0.0662, 0.25], ["Nb", "4c", 0, 0.3331, 0.25], ["O", "8d", 0.2266, 0.1869, 0.0806], ["O", "8d", 0.2324, 0.0572, 0.5773]], "relaxed_in": "r²SCAN", "starting_structure": "a guess, made by putting other elements into another crystal's structure, and relaxing or resizing it with learned potentials"}, "values": {"has_imaginary_modes": false, "highest_frequency_cm-1": 867, "optical_frequencies_at_gamma_cm-1": [91, 104, 112, 120, 162, 176, 190, 208, 211, 222, 226, 239, 242, 284, 291, 291, 303, 312, 331, 331, 342, 349, 352, 357, 363, 375, 394, 400, 402, 410, 410, 413, 414, 414, 431, 433, 439, 443, 446, 456, 461, 462, 490, 490, 495, 500, 518, 523, 527, 537, 538, 540, 545, 549, 566, 582, 593, 597, 602, 609, 618, 628, 732, 734, 778, 817, 835, 844, 858], "highest_longitudinal_frequency_at_gamma_cm-1": 860, "frequencies_at_zone_boundary_cm-1": {"q = (0, 1/2, 0)": [50, 50, 79, 79, 114, 114, 128, 128, 178, 178, 203, 203, 211, 211, 254, 254, 289, 289, 292, 292, 331, 331, 342, 342, 351, 351, 373, 373, 378, 378, 398, 398, 409, 409, 421, 421, 429, 429, 436, 436, 448, 448, 469, 469, 482, 482, 491, 491, 524, 524, 529, 529, 540, 540, 547, 547, 567, 567, 592, 592, 605, 605, 623, 623, 733, 733, 782, 782, 840, 840, 856, 856], "q = (1/2, 1/2, 1/2)": [94, 94, 94, 94, 182, 182, 182, 182, 206, 206, 206, 206, 265, 265, 265, 265, 318, 318, 318, 318, 329, 329, 329, 329, 346, 346, 346, 346, 353, 353, 353, 353, 396, 396, 396, 396, 418, 418, 418, 418, 447, 447, 447, 447, 488, 488, 488, 488, 505, 505, 505, 505, 544, 544, 544, 544, 561, 561, 561, 561, 619, 619, 619, 619, 746, 746, 746, 746, 834, 834, 834, 834], "q = (1/2, 0, 1/2)": [96, 96, 96, 96, 168, 168, 168, 168, 224, 224, 224, 224, 256, 256, 256, 256, 320, 320, 320, 320, 330, 330, 330, 330, 345, 345, 345, 345, 354, 354, 354, 354, 395, 395, 395, 395, 429, 429, 429, 429, 442, 442, 442, 442, 477, 477, 477, 477, 516, 516, 516, 516, 544, 544, 544, 544, 558, 558, 558, 558, 621, 621, 621, 621, 745, 745, 745, 745, 835, 835, 835, 835], "q = (1/2, 1/2, 0)": [114, 114, 134, 134, 173, 173, 192, 192, 196, 196, 222, 222, 266, 266, 272, 272, 296, 296, 298, 298, 324, 324, 329, 329, 336, 336, 339, 339, 383, 383, 385, 385, 388, 388, 423, 423, 438, 438, 449, 449, 453, 453, 455, 455, 493, 493, 503, 503, 512, 512, 520, 520, 545, 545, 560, 560, 573, 573, 584, 584, 592, 592, 632, 632, 652, 652, 818, 818, 823, 823, 861, 861], "q = (1/2, 0, 0)": [118, 118, 132, 132, 174, 174, 176, 176, 213, 213, 215, 215, 271, 271, 276, 276, 280, 280, 303, 303, 324, 324, 325, 325, 333, 333, 361, 361, 368, 368, 386, 386, 394, 394, 423, 423, 432, 432, 448, 448, 457, 457, 468, 468, 490, 490, 491, 491, 502, 502, 527, 527, 548, 548, 561, 561, 580, 580, 590, 590, 600, 600, 602, 602, 667, 667, 799, 799, 844, 844, 856, 856], "q = (0, 0, 1/2)": [121, 121, 127, 127, 184, 184, 189, 189, 195, 195, 228, 228, 254, 254, 258, 258, 288, 288, 310, 310, 321, 321, 338, 338, 348, 348, 357, 357, 395, 395, 396, 396, 405, 405, 418, 418, 432, 432, 436, 436, 449, 449, 453, 453, 473, 473, 490, 490, 503, 503, 515, 515, 543, 543, 548, 548, 574, 574, 579, 579, 599, 599, 604, 604, 774, 774, 793, 793, 827, 827, 835, 835], "q = (0, 1/2, 1/2)": [127, 127, 127, 127, 188, 188, 188, 188, 207, 207, 207, 207, 255, 255, 255, 255, 306, 306, 306, 306, 316, 316, 316, 316, 362, 362, 362, 362, 398, 398, 398, 398, 412, 412, 412, 412, 430, 430, 430, 430, 453, 453, 453, 453, 478, 478, 478, 478, 514, 514, 514, 514, 544, 544, 544, 544, 575, 575, 575, 575, 603, 603, 603, 603, 783, 783, 783, 783, 832, 832, 832, 832]}, "dispersion_cm-1": {"(ζ, 0, 0)": {"ζ = 0": [0, 0, 0, 91, 104, 120, 153, 162, 190, 208, 211, 222, 226, 239, 242, 284, 287, 291, 291, 312, 318, 331, 331, 342, 352, 357, 363, 375, 380, 394, 402, 410, 411, 413, 414, 414, 431, 433, 439, 442, 446, 456, 461, 462, 462, 490, 490, 500, 518, 523, 527, 537, 538, 540, 545, 549, 562, 566, 582, 593, 597, 609, 618, 628, 732, 734, 778, 817, 835, 844, 858, 860], "ζ = 1/4*": [75, 103, 128, 139, 148, 149, 150, 153, 191, 198, 224, 239, 243, 264, 270, 270, 276, 292, 296, 297, 320, 326, 327, 329, 336, 362, 364, 364, 375, 387, 387, 397, 404, 418, 419, 419, 429, 437, 440, 442, 448, 456, 456, 466, 469, 480, 489, 506, 508, 509, 516, 538, 541, 542, 550, 563, 571, 571, 583, 586, 599, 606, 615, 635, 678, 704, 803, 811, 835, 844, 855, 863], "ζ = 1/2": [118, 118, 132, 132, 174, 174, 176, 176, 213, 213, 215, 215, 271, 271, 276, 276, 280, 280, 303, 303, 324, 324, 325, 325, 333, 333, 361, 361, 368, 368, 386, 386, 394, 394, 423, 423, 432, 432, 448, 448, 457, 457, 468, 468, 490, 490, 491, 491, 502, 502, 527, 527, 548, 548, 561, 561, 580, 580, 590, 590, 600, 600, 602, 602, 667, 667, 799, 799, 844, 844, 856, 856]}, "(0, ζ, 0)": {"ζ = 0": [0, 0, 0, 91, 104, 112, 120, 162, 176, 190, 208, 211, 222, 226, 239, 242, 284, 291, 291, 303, 331, 331, 342, 345, 349, 352, 357, 363, 375, 400, 402, 410, 411, 413, 414, 414, 419, 431, 433, 439, 443, 456, 461, 462, 484, 490, 490, 495, 518, 523, 527, 537, 538, 540, 545, 549, 566, 568, 593, 597, 602, 609, 612, 628, 732, 734, 778, 788, 835, 844, 855, 858], "ζ = 1/4*": [29, 34, 66, 83, 97, 112, 118, 170, 176, 181, 196, 201, 219, 224, 246, 247, 286, 290, 291, 299, 328, 336, 340, 344, 349, 351, 362, 365, 378, 397, 399, 399, 408, 413, 414, 422, 423, 432, 434, 438, 445, 453, 465, 465, 483, 487, 490, 493, 521, 523, 526, 535, 538, 543, 543, 549, 566, 567, 593, 594, 603, 608, 616, 627, 732, 734, 779, 786, 837, 843, 856, 857], "ζ = 1/2": [50, 50, 79, 79, 114, 114, 128, 128, 178, 178, 203, 203, 211, 211, 254, 254, 289, 289, 292, 292, 331, 331, 342, 342, 351, 351, 373, 373, 378, 378, 398, 398, 409, 409, 421, 421, 429, 429, 436, 436, 448, 448, 469, 469, 482, 482, 491, 491, 524, 524, 529, 529, 540, 540, 547, 547, 567, 567, 592, 592, 605, 605, 623, 623, 733, 733, 782, 782, 840, 840, 856, 856]}, "(0, 0, ζ)": {"ζ = 0": [0, 0, 0, 104, 112, 120, 143, 162, 176, 190, 211, 222, 226, 239, 242, 281, 284, 291, 294, 303, 312, 331, 331, 342, 349, 357, 363, 364, 375, 394, 400, 410, 411, 413, 414, 414, 431, 433, 439, 443, 446, 456, 461, 462, 490, 490, 495, 500, 518, 523, 527, 532, 537, 538, 540, 545, 566, 579, 582, 593, 597, 602, 618, 628, 732, 734, 778, 817, 835, 836, 844, 858], "ζ = 1/4*": [76, 102, 122, 134, 135, 147, 163, 177, 198, 203, 212, 213, 235, 258, 259, 266, 282, 285, 294, 296, 315, 330, 332, 345, 356, 357, 368, 369, 369, 389, 403, 408, 411, 413, 419, 428, 431, 432, 433, 434, 449, 451, 452, 464, 476, 484, 488, 490, 493, 516, 519, 525, 526, 540, 546, 556, 573, 575, 583, 584, 600, 604, 609, 616, 744, 756, 794, 821, 823, 831, 833, 849], "ζ = 1/2": [121, 121, 127, 127, 184, 184, 189, 189, 195, 195, 228, 228, 254, 254, 258, 258, 288, 288, 310, 310, 321, 321, 338, 338, 348, 348, 357, 357, 395, 395, 396, 396, 405, 405, 418, 418, 432, 432, 436, 436, 449, 449, 453, 453, 473, 473, 490, 490, 503, 503, 515, 515, 543, 543, 548, 548, 574, 574, 579, 579, 599, 599, 604, 604, 774, 774, 793, 793, 827, 827, 835, 835]}}, "density_of_states": {"bin_width_cm-1": 50, "percent_of_modes": [0, 1, 5, 6, 6, 7, 9, 10, 12, 10, 9, 8, 5, 1, 2, 2, 5, 1]}, "mean_frequency_cm-1": 429, "mean_frequency_by_element_cm-1": {"Al": 414, "Nb": 243, "O": 480}, "debye_temperature_of_the_mean_frequency_K": 824, "widest_gap_cm-1": 0, "zero_point_energy_meV_per_atom": 79.9, "vibrational_free_energy_meV_per_atom": {"50 K": 80, "100 K": 79, "200 K": 74, "298 K": 63, "600 K": -5, "1000 K": -149}, "vibrational_entropy_J_per_K_mol_atoms": {"50 K": 0.4, "100 K": 2.2, "200 K": 8.0, "298 K": 14.1, "600 K": 28.3, "1000 K": 40.3}, "isochoric_heat_capacity_J_per_K_mol_atoms": {"50 K": 1.1, "100 K": 4.7, "200 K": 12.7, "298 K": 17.5, "600 K": 22.6, "1000 K": 24.0}, "isochoric_specific_heat_at_298_K_J_per_g_K": 0.57, "mean_on_site_force_constant_N_per_m": {"Al": 306, "Nb": 454, "O": 246}, "rms_displacement_along_one_axis_at_298_K_Å": {"Al": 0.06, "Nb": 0.056, "O": 0.065}, "rms_displacement_along_one_axis_at_0_K_Å": {"Al": 0.043, "Nb": 0.032, "O": 0.051}, "rms_displacement_by_axis_at_298_K_Å": {"Al": {"a": 0.065, "b": 0.058, "c": 0.056}, "Nb": {"a": 0.054, "b": 0.054, "c": 0.06}, "O": {"a": 0.067, "b": 0.065, "c": 0.064}}}, "measured": ["Measured on NbAlO4 (C2/m): heat capacity 98.88 J/(mol K) (polycrystal, 273 K, DSC)."], "ground_state": {"method": "r²SCAN", "program": "dft", "energy_above_hull_meV_per_atom": 17, "magnetic_order": "none"}, "notes_on_the_results": {"notes": ["The zone's boundary is listed only where a wave doubles the cell. The softest mode there has 70% of its kinetic energy on Nb, 18% on O and 12% on Al. Nb moves furthest.", "The spectrum has no gap wider than 6 cm⁻¹.", "The remaining notes are on the crystal's structure and ground state.", "The crystal lies 17 meV per atom above another structure of this formula, one from the Materials Project in space group C2/m."]}, "run_times": {"this_property": ["r²SCAN single point (24 atoms, 64 k-points): 29 s on 4 vCPUs (AMD EPYC).", "r²SCAN single point, 84 runs: from 8 s (24 atoms, 64 k-points) to 28 s (48 atoms, 32 k-points) on 16 vCPUs (AMD EPYC), summing to 28 min.", "r²SCAN DFPT permittivity and Born charges with their ground state (24 atoms, 40 k-points, further k-points of its own for the field's response): 16 s on 16 vCPUs (AMD EPYC).", "phonopy, phonon spectrum and thermal properties from given force constants (24 atoms): 5 s on 4 vCPUs (AMD EPYC).", "phonopy, phonon density of states from given force constants (24 atoms): 3 s on 4 vCPUs (AMD EPYC).", "phonopy, phonon dispersion from given force constants (24 atoms): 2 s on 4 vCPUs (AMD EPYC).", "Together these used 7.7 vCPU-hours."]}}